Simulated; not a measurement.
{"formula": "CuAlS2", "space_group": "I-42d", "property": "point defect", "of": {"defect": "interstitial Cu"}, "method": {"name": "HSE06 supercell at one k-point, with the atoms held where r²SCAN left them after a search in PBEsol, and corrected for its size", "program": "VASP 6.6.1, with our DFT code for the band gap and the permittivities, and pydefect 0.10.1 for the correction", "known_error": "This sort of defect wasn't checked systematically, but donors' levels deeper than 0.1 eV were 0.3 eV from measured ones on average, and anion vacancies' 0.5 eV."}, "notes": ["Charges from +3 to −1 were calculated, in a supercell of 48 atoms whose images lie 9.9 Å apart. There, at one mean-value k-point, away from Γ, VASP relaxed nine defect structures with PBEsol, and then, with r²SCAN, the best at each charge that the defect held. A relaxation stops, often at its first step in the second functional, once it is predicted to gain under 4 meV more in the first or 8 meV in the second, and that gain is counted. One that runs out of steps may have up to 50 meV left. The size correction (after Kumagai and Oba) uses a static permittivity of 7.8 to 8.1 by axis.", "Where Cu has a partly filled d or f shell, its levels are less sure, since its structures and spins are r²SCAN's, and a hybrid too can misplace such a shell.", "Only its likeliest places were calculated, so a lower one may have been missed. Only the nearest neighbours are listed, so longer bonds may be left out.", "The remaining notes are on the crystal's structure and ground state.", "r²SCAN puts Cu's and Ag's filled d levels too high, so such a compound's gap is typically 0.6 to 1.1 eV too narrow, and can close."], "caution": "Some of these results are doubtful; see the notes after them.", "structure": {"cell": {"a": 5.294, "c": 10.478}, "sites": [["Cu", "4a", 0, 0, 0], ["Al", "4b", 0, 0, 0.5], ["S", "8d", 0.2568, 0.25, 0.125]], "relaxed_in": "r²SCAN", "starting_structure": "a measured one from the Crystallography Open Database"}, "values": {"host_band_gap_eV": 3.16, "stable_charges": [1, -1], "transition_levels": [{"charges": "+1/-1", "above_valence_band_eV": 2.57, "below_conduction_band_eV": 0.59}]}, "ground_state": {"method": "r²SCAN", "program": "our DFT code", "energy_above_hull_meV_per_atom": 0, "magnetic_order": "none"}, "notes_on_the_results": {"notes": ["VASP then ran HSE06 on three of the defect's structures and on the perfect cell, with the atoms held. Those are the states that were stable in r²SCAN or might become so, and the hybrid hasn't tested any other charge. The valence-band top is the perfect cell's highest level, moved by r²SCAN's step from its k-point to the true top, and the gap of 3.2 eV is HSE06's by our DFT code.", "As the Fermi level rises through the gap, the defect's charge goes from +1 to −1. (+1/−1) lies 2.57 eV above the valence-band top and 0.59 eV below the conduction-band bottom. It takes more than one electron at once (negative U), and there the charge 0 lies 0.12 eV higher.", "Counting from the valence-band top, the study from r²SCAN's energies, in the same gap, has (+1/−1) at 2.46 eV.", "At a charge of +1, it has 4 S at 2.34 to 2.37 Å, 3 Cu at 2.56 to 2.60 Å and 3 Al at 2.76 Å. At a charge of −1, it has 1 S at 2.19 Å, 2 Al at 2.39 Å and 2 Cu at 2.42 Å.", "HSE06 often makes so wide a gap too narrow, by a few tenths of an eV or, in the widest, by over 2 eV, so levels may lie further from one edge or both than is given, and one just inside the true gap may be missed."]}, "run_times": {"this_property": ["Our DFT code, r²SCAN single point (8 atoms, 75 k-points): 2 s on 4 vCPUs (AMD EPYC).", "Our DFT code, HSE06 single point with band energies (8 atoms, 75 k-points, bands at 2 k-points): 17 s on 16 vCPUs (AMD EPYC).", "Our DFT code, r²SCAN single point with band energies (8 atoms, 147 k-points, bands at 4 k-points): 3 s on 4 vCPUs (AMD EPYC).", "Our DFT code, r²SCAN DFPT Γ-point phonons, permittivity and Born charges with their ground state (8 atoms, 5×5×5 k-mesh, 6×6×6 k-mesh for the field's response in a reduced basis): 66 s on 16 vCPUs (AMD EPYC).", "pydefect, finite-size charge corrections, 19 runs: 2 to 3 s each on 4 vCPUs (Intel Xeon), summing to 39 s.", "Its runs, timed or not, include those on the perfect crystal, and the semilocal search for the defect's structures."]}}